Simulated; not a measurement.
{"material": "amorphous Ti₀.₈In₀.₂O₁.₃₈N₀.₃₅ on Si", "family": "amorphous insulators on silicon, germanium and other cubic channels", "design": {"channel": "Si", "host": "Ti", "guest": "In", "share": 0.2, "nitrogen": 0.2}, "what": "one cell of amorphous Ti₀.₈In₀.₂O₁.₃₈N₀.₃₅", "formula": "In8Ti32N14O55", "method": "Quenched from the melt with the learned potential PET-MAD, which also gave the vibrations, and relaxed with its cell in r²SCAN (our DFT code). The gap with vibrations is from one snapshot, so its difference from the gap at rest is noisy. A gap is at Γ. It passes over one filled level for every 20 anions, and up to as many empty ones that are spread over fewer than ten atoms. The optical permittivity is from r²SCAN in VASP.", "check_against_measurements": {"summary": "This method failed its check, against internal photoemission from one group on 12 channels and photoemission from seven groups on silicon. Between channels, a change in the insulator's conduction edge over the channel's valence edge was 0.68 eV off (root mean square), where 0.5 was allowed and predicting no change gives 0.70. A change of insulator was 0.69 eV off for electrons, against 0.64, and 0.87 for holes, against 0.92. Without silica, both were about twice as far off as predicting no change. Against internal photoemission, the conduction edges of insulators other than silica lay 0.5 eV too low on silicon, on average, and 0.5 eV too high on germanium. Barriers for holes were 0.7 eV too high on average, and Al₂O₃'s and HfO₂'s on silicon 0.9 to 2.3 eV too high. Nine of the alloy channels weren't compared, SiGe among them. The channel's gap, which the barrier for electrons subtracts, is unchecked, as are the density, the permittivity and the bonds.", "properties": {}}, "caveats": ["By our own rule, a cell is partly crystallised if its cations' strongest Bragg peak is over half a perfect crystal's. Glassy ones have 0.15 to 0.4 of it, and some lie between.", "The hybrid's gaps of these glasses can miss those of real films by about 2 eV either way. Silica's is 9.9 eV against a measured 8.9 (Afanas'ev and Stesmans, 2000)."], "quench_ps": 14.7, "partly_crystallised": false, "gap_ev": {"r2scan": 2.657, "hse06": 3.633, "dielectric_dependent_pbe0": 3.838, "dielectric_dependent_pbe0_with_vibrations": 3.575}, "cations": {"In": {"anions_around": 5.0, "median_bond_angstrom": 2.179}, "Ti": {"anions_around": 5.312, "median_bond_angstrom": 1.936}}, "largest_force_left_ev_angstrom": 0.05, "structure_from_learned_potential": {"lattice_angstrom": [[11.365, 0.0, 0.0], [0.0, 11.365, 0.0], [0.0, 0.0, 11.365]], "sites_fractional": [["Ti", 0.6595, 0.4937, 0.5222], ["O", 0.1289, 0.3626, 0.7786], ["N", 0.1081, 0.0172, 0.9493], ["Ti", 0.7748, 0.8805, 0.158], ["Ti", 0.948, 0.8559, 0.6917], ["Ti", 0.132, 0.1142, 0.8217], ["O", 0.6808, 0.0898, 0.7213], ["Ti", 0.5159, 0.9636, 0.1338], ["Ti", 0.7431, 0.4638, 0.8386], ["O", 0.3449, 0.0966, 0.4897], ["In", 0.1076, 0.7798, 0.4592], ["N", 0.7214, 0.6202, 0.9169], ["O", 0.4119, 0.3297, 0.4206], ["Ti", 0.4058, 0.1392, 0.9404], ["Ti", 0.9886, 0.3223, 0.7155], ["Ti", 0.5564, 0.3279, 0.3275], ["Ti", 0.0499, 0.5076, 0.2592], ["O", 0.2834, 0.7346, 0.4134], ["Ti", 0.8821, 0.0929, 0.7329], ["O", 0.2283, 0.3091, 0.5379], ["O", 0.0389, 0.5717, 0.414], ["O", 0.0369, 0.1754, 0.6331], ["O", 0.7297, 0.773, 0.282], ["Ti", 0.9536, 0.0909, 0.0231], ["O", 0.6753, 0.3371, 0.538], ["O", 0.3737, 0.0259, 0.0516], ["In", 0.3446, 0.8026, 0.2541], ["O", 0.3858, 0.71, 0.6584], ["O", 0.4976, 0.5106, 0.5491], ["N", 0.2493, 0.2143, 0.9202], ["N", 0.6227, 0.8736, 0.7741], ["O", 0.4962, 0.2763, 0.9697], ["O", 0.1254, 0.9572, 0.5123], ["O", 0.5178, 0.7119, 0.4275], ["Ti", 0.0415, 0.782, 0.1737], ["O", 0.3025, 0.411, 0.0241], ["O", 0.0758, 0.1644, 0.1138], ["N", 0.2377, 0.5705, 0.8603], ["O", 0.6363, 0.3516, 0.7854], ["Ti", 0.683, 0.9668, 0.8969], ["O", 0.4364, 0.0673, 0.8081], ["O", 0.9877, 0.1881, 0.8538], ["N", 0.5825, 0.2652, 0.1758], ["Ti", 0.8647, 0.7019, 0.96], ["Ti", 0.3802, 0.3811, 0.5777], ["O", 0.7623, 0.6122, 0.4422], ["N", 0.6978, 0.8427, 0.0133], ["Ti", 0.5922, 0.6956, 0.0187], ["O", 0.8911, 0.4042, 0.8274], ["In", 0.7514, 0.5824, 0.2534], ["O", 0.595, 0.073, 0.993], ["O", 0.8343, 0.029, 0.8844], ["In", 0.8988, 0.3875, 0.0385], ["O", 0.4811, 0.2418, 0.633], ["O", 0.8399, 0.9694, 0.6277], ["Ti", 0.2675, 0.4044, 0.8522], ["N", 0.1955, 0.8792, 0.1615], ["O", 0.8936, 0.4767, 0.2119], ["O", 0.6188, 0.5977, 0.1324], ["O", 0.165, 0.1443, 0.3674], ["N", 0.4205, 0.9772, 0.278], ["O", 0.2925, 0.8224, 0.8805], ["Ti", 0.2624, 0.2757, 0.3577], ["O", 0.0029, 0.8171, 0.3188], ["O", 0.7177, 0.3903, 0.9941], ["O", 0.7201, 0.7864, 0.5834], ["O", 0.0266, 0.9816, 0.7461], ["O", 0.6604, 0.986, 0.2019], ["Ti", 0.6532, 0.2398, 0.0393], ["Ti", 0.4259, 0.3459, 0.1173], ["Ti", 0.6614, 0.9458, 0.6307], ["Ti", 0.1625, 0.1006, 0.5358], ["N", 0.1528, 0.3959, 0.3367], ["O", 0.8315, 0.24, 0.6817], ["In", 0.1292, 0.5853, 0.0038], ["Ti", 0.3917, 0.6508, 0.5164], ["O", 0.8792, 0.7355, 0.1235], ["In", 0.9011, 0.5958, 0.573], ["O", 0.9104, 0.9686, 0.1184], ["Ti", 0.1861, 0.2763, 0.0686], ["O", 0.9979, 0.4291, 0.5888], ["O", 0.2763, 0.5256, 0.5342], ["O", 0.0655, 0.776, 0.988], ["In", 0.2434, 0.0545, 0.2105], ["Ti", 0.6578, 0.2498, 0.6725], ["O", 0.0778, 0.4039, 0.0798], ["Ti", 0.6637, 0.7783, 0.4304], ["O", 0.3735, 0.4078, 0.7374], ["N", 0.1185, 0.6333, 0.1841], ["O", 0.873, 0.7774, 0.8108], ["O", 0.9464, 0.5676, 0.9695], ["O", 0.5022, 0.9889, 0.5924], ["O", 0.4519, 0.4363, 0.2376], ["O", 0.481, 0.8026, 0.1208], ["Ti", 0.1866, 0.8832, 0.9872], ["O", 0.659, 0.4472, 0.3508], ["O", 0.5673, 0.1676, 0.3896], ["O", 0.8362, 0.2066, 0.0543], ["Ti", 0.1359, 0.4519, 0.4913], ["Ti", 0.494, 0.0367, 0.4194], ["In", 0.6865, 0.7042, 0.7504], ["N", 0.0153, 0.7333, 0.6081], ["N", 0.7411, 0.5413, 0.6696], ["O", 0.2417, 0.0922, 0.6893], ["Ti", 0.3477, 0.6871, 0.8223], ["O", 0.6359, 0.9353, 0.4445], ["N", 0.3037, 0.2407, 0.1884], ["O", 0.4807, 0.656, 0.906], ["Ti", 0.4026, 0.1011, 0.6521]]}, "structure_after_r2scan": {"lattice_angstrom": [[11.026, -0.056, 0.017], [-0.056, 11.556, 0.024], [0.017, 0.024, 11.515]], "sites_fractional": [["Ti", 0.6602, 0.4963, 0.5225], ["O", 0.1354, 0.3621, 0.7759], ["N", 0.1037, 0.0138, 0.9451], ["Ti", 0.7752, 0.8766, 0.159], ["Ti", 0.9419, 0.8583, 0.69], ["Ti", 0.1312, 0.1107, 0.8191], ["O", 0.6747, 0.0937, 0.7053], ["Ti", 0.5084, 0.9603, 0.136], ["Ti", 0.7397, 0.4629, 0.8385], ["O", 0.3438, 0.0971, 0.4904], ["In", 0.1055, 0.7891, 0.4601], ["N", 0.7212, 0.6196, 0.9151], ["O", 0.4159, 0.3268, 0.4258], ["Ti", 0.4078, 0.1324, 0.9412], ["Ti", 0.9896, 0.3242, 0.7165], ["Ti", 0.565, 0.3253, 0.331], ["Ti", 0.0522, 0.5139, 0.2702], ["O", 0.2839, 0.7369, 0.4167], ["Ti", 0.8792, 0.0955, 0.7256], ["O", 0.2246, 0.3107, 0.5369], ["O", 0.0371, 0.5707, 0.4185], ["O", 0.0319, 0.1781, 0.6299], ["O", 0.7304, 0.773, 0.2851], ["Ti", 0.955, 0.0894, 0.0193], ["O", 0.6692, 0.34, 0.5345], ["O", 0.3639, 0.0191, 0.0483], ["In", 0.3372, 0.8018, 0.2548], ["O", 0.3879, 0.7076, 0.6608], ["O", 0.4946, 0.5111, 0.5483], ["N", 0.2516, 0.2118, 0.9184], ["N", 0.6244, 0.8763, 0.7746], ["O", 0.5001, 0.2678, 0.9742], ["O", 0.1199, 0.9657, 0.5039], ["O", 0.5238, 0.7094, 0.4357], ["Ti", 0.0457, 0.7744, 0.1755], ["O", 0.3138, 0.4072, 0.0222], ["O", 0.079, 0.1597, 0.1129], ["N", 0.2398, 0.5696, 0.8628], ["O", 0.6332, 0.3505, 0.7833], ["Ti", 0.6807, 0.9608, 0.9012], ["O", 0.4372, 0.0652, 0.8078], ["O", 0.9895, 0.1877, 0.8496], ["N", 0.5946, 0.2661, 0.1788], ["Ti", 0.8681, 0.703, 0.9606], ["Ti", 0.3809, 0.3785, 0.5789], ["O", 0.7653, 0.6163, 0.4458], ["N", 0.6995, 0.8375, 0.0132], ["Ti", 0.5923, 0.6936, 0.0198], ["O", 0.8917, 0.4063, 0.8253], ["In", 0.7528, 0.5869, 0.2571], ["O", 0.5915, 0.0666, 0.9984], ["O", 0.8285, 0.034, 0.8783], ["In", 0.8966, 0.3927, 0.0407], ["O", 0.4746, 0.2408, 0.6343], ["O", 0.8399, 0.9763, 0.6215], ["Ti", 0.2738, 0.407, 0.8518], ["N", 0.189, 0.8832, 0.1632], ["O", 0.8975, 0.4808, 0.2102], ["O", 0.6174, 0.5991, 0.1341], ["O", 0.1644, 0.1535, 0.3653], ["N", 0.4138, 0.9782, 0.2785], ["O", 0.2903, 0.8221, 0.882], ["Ti", 0.2675, 0.282, 0.3492], ["O", 0.9974, 0.8065, 0.3181], ["O", 0.7143, 0.3896, 0.9909], ["O", 0.7297, 0.7901, 0.5889], ["O", 0.0243, 0.9842, 0.7414], ["O", 0.6583, 0.9788, 0.2013], ["Ti", 0.6579, 0.2349, 0.0405], ["Ti", 0.433, 0.3423, 0.1197], ["Ti", 0.6592, 0.9468, 0.6295], ["Ti", 0.1603, 0.1065, 0.5306], ["N", 0.1556, 0.4003, 0.3356], ["O", 0.8297, 0.2443, 0.6836], ["In", 0.134, 0.5813, 0.0094], ["Ti", 0.3905, 0.6503, 0.5201], ["O", 0.879, 0.7328, 0.1243], ["In", 0.9036, 0.5999, 0.5798], ["O", 0.9059, 0.9707, 0.1136], ["Ti", 0.1892, 0.2738, 0.0619], ["O", 0.9947, 0.4323, 0.5927], ["O", 0.272, 0.5259, 0.5379], ["O", 0.0662, 0.7739, 0.9935], ["In", 0.2345, 0.0574, 0.2125], ["Ti", 0.6562, 0.2536, 0.6683], ["O", 0.0822, 0.3984, 0.0625], ["Ti", 0.672, 0.7788, 0.4358], ["O", 0.3797, 0.4122, 0.7369], ["N", 0.1314, 0.6318, 0.1871], ["O", 0.8751, 0.7795, 0.8129], ["O", 0.9467, 0.5683, 0.9706], ["O", 0.4939, 0.9807, 0.5904], ["O", 0.4531, 0.4257, 0.2453], ["O", 0.4743, 0.8017, 0.1215], ["Ti", 0.1869, 0.8852, 0.9905], ["O", 0.6655, 0.4493, 0.3523], ["O", 0.5685, 0.164, 0.39], ["O", 0.8391, 0.2088, 0.0483], ["Ti", 0.1349, 0.4477, 0.4943], ["Ti", 0.492, 0.0349, 0.4198], ["In", 0.6798, 0.7042, 0.752], ["N", 0.0167, 0.7408, 0.6093], ["N", 0.7373, 0.5443, 0.6704], ["O", 0.2383, 0.094, 0.6851], ["Ti", 0.3454, 0.6902, 0.8217], ["O", 0.6377, 0.9332, 0.4474], ["N", 0.3067, 0.2391, 0.1853], ["O", 0.4823, 0.6604, 0.9011], ["Ti", 0.4026, 0.0975, 0.6531]]}, "run_times": ["r²SCAN and HSE06 on the channel's crystal in our DFT code (8 atoms): 26 s on 16 vCPUs (Intel Xeon).", "melt, quench and vibrations of the glass with PET-MAD, 6 runs (109 atoms): 823 to 2,716 s each on 4 vCPUs (AMD EPYC, Intel Xeon).", "r²SCAN relaxation of the glass in our DFT code, 6 runs (109 atoms): 201 to 490 s each on 16 vCPUs (AMD EPYC, Intel Xeon).", "levels of the glass in our DFT code, once with HSE06 and twice with dielectric-dependent PBE0, 6 runs (109 atoms): 264 to 1,374 s each on 16 vCPUs (AMD EPYC, Intel Xeon).", "melt and quench of the insulator on the channel with PET-MAD, 10 runs (225 atoms): 664 to 1,146 s each on 16 vCPUs (AMD EPYC, Intel Xeon).", "r²SCAN relaxation of the stack in our DFT code, 10 runs (225 atoms): 151 to 604 s each on 16 vCPUs (AMD EPYC, Intel Xeon)."]}